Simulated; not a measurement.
{"property": "XPS core-level shifts at a defect", "host": "zinc-blende GaP", "formula": "GaP", "space_group": "F-43m", "defect": "S on a site of P next to Zn on a site of Ga", "symbol": "S_P–Zn_Ga(0)", "charge": 0, "series": ["Core-level shifts of S in zinc-blende GaP", "Core-level shifts of Zn in zinc-blende GaP", "Core-level shifts of the host's atoms around a guest on a site of P next to Zn on a site of Ga in zinc-blende GaP"], "method": "Every value is calculated by DFT, and not measured, in the plane-wave PAW program VASP 6.6.1. The cell has 216 sites, on a lattice from r²SCAN in our DFT code, with one mean-value k-point, a cutoff of 410 eV, a finer grid for the density than usual and the PAW files Ga_GW, P_GW, S_GW and Zn. The start is the lowest state of this charge in an earlier search of many sites, shapes and spins, in r²SCAN and HSE06. Its relaxation is in the meta-GGA r²SCAN, as a closed shell. That state's bonds, charges and core levels are used to choose at most three atoms, within 5.5 Å of the defect. On that structure, r²SCAN, the screened hybrid HSE06 and the GGA PBEsol give each one's binding energy as the difference of two total energies (ΔSCF), without and with a whole core hole. Its electron leaves the cell, the valence electrons relax, and the atoms and the other core electrons are held. The hole has no spin, and there is no spin–orbit coupling. Such an energy holds a constant of the PAW file, so only its shift is given, from a reference in the same supercell. Our own code aligns each cell with the perfect one by its far atoms' core levels, and takes out the potential of a charged defect's images, as Kumagai and Oba's point charges (Phys. Rev. B 89, 195205) in the crystal's calculated static permittivity. Bader charges are from critic2, with the smooth valence density summed in the whole density's basins, so they can differ from all-electron ones. The warm-ups start from neutral atoms' density, which in a charged cell draws a harmless warning from VASP's mixer (BRMIX).", "definitions": "A positive shift is to a higher binding energy. It's that between two peaks of one sample, with one Fermi level, in the limit of few defects. A defect that moves the Fermi level also moves all the peaks together, which isn't counted. A charged defect's own potential is counted, with no screening by free carriers or by a nearby defect of the other sign. The initial-state part is from the Kohn–Sham core level in the ground state, and the screening part is the rest, which is negative where the electrons screen the hole better than at the reference. The final state is the one that an SCF with a closed shell reached, and there are no satellites, widths or intensities. Few atoms lie beside a dilute defect, so a shift doesn't show that its peak could be seen. A small v is a vacancy.", "lab_check": "This method missed its lab check, whose mark was a mean miss of 25%. On 36 shifts of a host's atom with one or two known bonds changed, r²SCAN's mean miss was 0.63 eV, or 56% of the measured shifts' mean size (59% in HSE06 and 52% in PBEsol). Of the 34 that were measured at 0.3 eV or more, it gave 33 the right sign and 1 almost no shift, but it gave the smaller shift of Si–H in silicon the wrong sign. All are lines of O, C, Si, Ge or As, so no metal's line was checked, and none was measured at a lone defect in a bulk crystal. They are of the same bond at a surface, at an interface or in a film, where its strain, screening and charge differ. Our shift was too large in 13 of the 14 where our defect was charged (mostly O–H), and too small in 15 of the 22 where it was neutral. On 6 shifts between two forms of a guest, mostly in heavily doped or implanted samples, r²SCAN's mean miss was 2.55 eV (89%), with every sign right. Most of that miss is from two shifts in SiO₂ between forms of opposite charge, which it made about 2.5 times too large.", "known_error": "In our tests in r²SCAN, a cell about twice as large moved 35 shifts at 16 charged defects by a mean 0.02 eV (1.5% of their mean size) and at most 0.08, and 12 shifts at 6 neutral ones by a mean 0.04 eV (6%) and at most 0.15, at a deep defect in silicon. A cutoff of 600 eV with harder PAW files for the light elements moved 20 shifts by a mean 0.01 eV (0.7%). Like atoms' core levels in the perfect cells differ by up to 0.04 eV, and mostly by under 0.01, so a shift of under 0.1 eV means little. Searching 61 defects again, with three times the random moves, found a lower state at 7 of their 183 stable charges (4%).", "notes": ["With one k-point, atoms that should be alike beside a deep defect in silicon can differ in their places and shifts, and the most shifted of them is the one given. This host has shown the same error.", "In our tests on a few gas molecules, the frozen core of this PAW file for S made S 2p shifts about 6% larger than all-electron ΔSCF's in PySCF.", "In our tests on a few gas molecules, the frozen core of this PAW file for P made P 2p shifts about 8% larger than all-electron ΔSCF's in PySCF."], "lines": [{"line": "S 2p", "atom": "S1", "which": "the defect's own S", "neighbours_in_r²SCAN": "3 Ga at 2.40 to 2.41 Å and 1 Zn at 2.49 Å", "Bader_charge_in_r²SCAN_e": -0.88, "against": "the line of S_P(+1) in the same crystal", "shift_eV": {"r²SCAN": -0.49, "HSE06": -0.51, "PBEsol": -0.46}, "agreement_between_methods": "The three methods agree on the sign. They span 0.05 eV, or 10% of their mean size.", "parts_in_r²SCAN_eV": {"initial_state": -0.55, "screening": 0.06}, "alignment_and_images_included_in_r²SCAN_eV": -0.23, "reference_sites_in_r²SCAN": [{"neighbours": "4 Ga at 2.44 to 2.45 Å", "Bader_charge_e": -0.87}]}, {"line": "Zn 2p", "atom": "Zn2", "which": "the defect's own Zn", "neighbours_in_r²SCAN": "3 P at 2.33 Å and 1 S at 2.49 Å", "Bader_charge_in_r²SCAN_e": 0.68, "against": "the line of Zn_Ga(-1) in the same crystal", "shift_eV": {"r²SCAN": 0.6, "HSE06": 0.62, "PBEsol": 0.54}, "agreement_between_methods": "The three methods agree on the sign. They span 0.08 eV, or 14% of their mean size.", "parts_in_r²SCAN_eV": {"initial_state": 0.43, "screening": 0.17}, "alignment_and_images_included_in_r²SCAN_eV": 0.21, "reference_sites_in_r²SCAN": [{"neighbours": "4 P at 2.35 Å", "Bader_charge_e": 0.63}]}, {"line": "P 2p", "atom": "P5", "which": "the P whose bonds the defect changes most, or one of several such, which is on or near a site of its own, 2.3 Å from the nearest part of the defect", "neighbours_in_r²SCAN": "1 Zn at 2.33 Å and 3 Ga at 2.33 to 2.35 Å", "Bader_charge_in_r²SCAN_e": -0.81, "against": "the line of P in the perfect crystal", "shift_eV": {"r²SCAN": -0.3, "HSE06": -0.32, "PBEsol": -0.27}, "agreement_between_methods": "The three methods agree on the sign. They span 0.05 eV, or 17% of their mean size.", "parts_in_r²SCAN_eV": {"initial_state": -0.34, "screening": 0.04}, "alignment_and_images_included_in_r²SCAN_eV": -0.02, "reference_sites_in_r²SCAN": [{"neighbours": "4 Ga at 2.36 Å", "Bader_charge_e": -0.8}]}], "structure_in_r²SCAN": {"shape": "One S lies on a 4-fold site of P, with 3 Ga at 2.40 to 2.41 Å and 1 Zn at 2.49 Å. One Zn lies on a 4-fold site of Ga, with 3 P at 2.33 Å and 1 S at 2.49 Å. Those two atoms are 2.49 Å apart.", "largest_force_eV_per_Å": 0.02, "triplet_above_the_closed_shell_at_this_structure_and_k_point_eV": 2.14, "nearest_and_most_shifted_atoms": {"columns": "atom, x, y and z (Å from the defect's middle), Bader charge (e), and initial-state shift (eV; Ga 2p, P 2p, S 2p and Zn 2p) from its own site in the perfect crystal, or for one of the defect's own atoms from its reference. The initial-state shifts of Ga are rough here, with the d shell frozen, which has moved them by up to 0.6 eV, or more than their size", "rows": ["S1 -0.718 -0.719 0.719 -0.88 -0.55", "Zn2 0.719 0.719 -0.719 +0.68 +0.43", "P3 -0.702 2.024 -2.024 -0.81 -0.34", "P4 2.023 2.025 0.702 -0.81 -0.34", "P5 2.023 -0.702 -2.024 -0.81 -0.34", "Ga6 0.696 -2.094 2.094 +0.87 +0.46", "Ga7 -2.095 -2.093 -0.697 +0.87 +0.47", "Ga8 -2.095 0.698 2.094 +0.87 +0.47", "Ga9 0.649 3.383 -3.383 +0.80 -0.11", "Ga10 3.383 0.648 -3.383 +0.80 -0.11", "Ga11 3.383 3.383 -0.648 +0.80 -0.11", "P12 -3.424 -3.424 0.706 -0.80 +0.11", "P13 -3.424 -0.706 3.424 -0.80 +0.11", "P14 -0.705 -3.424 3.425 -0.80 +0.11", "P15 2.031 -0.677 3.408 -0.80 +0.08", "P16 2.031 -3.408 0.677 -0.80 +0.08"]}, "references": {"S_P(+1)": "One S lies on a 4-fold site of P, with 4 Ga at 2.44 to 2.45 Å.", "Zn_Ga(-1)": "One Zn lies on a 4-fold site of Ga, with 4 P at 2.35 Å."}, "primitive_cell_Å": ["2.7260 -2.7260 0.0000", "-2.7260 0.0000 -2.7260", "2.7260 2.7260 0.0000"], "supercell_matrix": [[-3, -6, -3], [-3, 0, 3], [-3, 0, -3]], "nearest_image_Å": 16.4}, "run_times": ["r²SCAN relaxation in VASP, with core levels and a triplet's single point, 3 runs (216 atoms): 812 to 1,009 s each on 16 vCPUs (AMD EPYC, Intel Xeon).", "r²SCAN relaxation of the perfect cell in VASP, with core levels (216 atoms): 505 s on 16 vCPUs (AMD EPYC).", "r²SCAN single point in VASP, and its Bader charges in critic2, 4 runs (216 atoms): 823 to 1,056 s each on 16 vCPUs (AMD EPYC, Intel Xeon).", "r²SCAN single points without a core hole and with each, in VASP, from a semilocal warm-up, 4 runs (216 atoms): 890 to 1,891 s each on 16 vCPUs (AMD EPYC, Intel Xeon).", "HSE06 single point without a core hole, in VASP, from a semilocal warm-up, 4 runs (216 atoms): 2,016 to 2,144 s each on 16 vCPUs (AMD EPYC, Intel Xeon).", "HSE06 single point with a core hole, in VASP, from a semilocal warm-up, 6 runs (216 atoms): 1,226 to 2,580 s each on 16 vCPUs (AMD EPYC, Intel Xeon).", "PBEsol single points without a core hole and with each, in VASP, from a semilocal warm-up, 4 runs (216 atoms): 453 to 1,648 s each on 16 vCPUs (AMD EPYC, Intel Xeon).", "PBEsol single point without a core hole, in VASP, from a semilocal warm-up (216 atoms): 176 s on 16 vCPUs (Intel Xeon)."]}